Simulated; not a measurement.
{"material": "amorphous SiO₂/largely crystalline HfO₂ with an oxide layer of 75% Ta and 25% Dy", "family": "dipole layers between amorphous silica and largely crystalline hafnia", "design": {"dopant": "Dy", "codopant": "Ta", "share": 75}, "added_cations_1e14_per_cm2": {"Dy": 1.81, "Ta": 5.44}, "method": "Learned potentials made this structure. NEP89 quenched the two films, and PET-MAD relaxed them, and then, with every mass set to 25 u, melted the middle of the stack at 5000 K, held it at 3200 K for 4.5 ps, cooled it to 1400 K in 9 ps and then to 100 K, and relaxed it. r²SCAN in our DFT code at 500 eV (PAW, Γ point, dipole correction) then relaxed it for up to 12 steps, towards 0.12 eV/Å. Atoms tagged 0 stayed where the potentials put them, and those tagged 2 moved as one body. The undoped stacks' and crystalline oxides' values were calculated beforehand in our DFT code, with the same PAW files. A threshold shift is the vacuum step of a blank, which is the same stack with a layer of HfO₂, less this stack's. The learned potential is poor for open 4f shells, so it melted Y in place of Dy, and only the DFT relaxation tells the two apart. There Dy is trivalent, with its 4f electrons held in the core, so their levels are left out of the gap.", "check_against_measurements": "This method missed its check: for six elements, differences between mean shifts were 0.32 V off, where 0.25 was allowed and predicting no change gives 0.44. That supports a large change's direction, and not its size. The other quantities are unchecked. Measured with Dy alone, in other stacks: about −0.25 V from a 1 nm cap, of which an unknown share reached the interface (Van Elshocht et al., Journal of Vacuum Science and Technology B 27, 209, 2009).", "limits": "There is no silicon channel, gate metal or fixed charge, and the layer was put at the interface by hand. The potentials have no explicit long-range electrostatics. PET-MAD's energies favour large dipoles more than r²SCAN's do, so it probably exaggerates differences between layers. The slab's free faces can set its gap. The melt's height is fixed by an assumed volume for each oxide, which the added thickness mostly repeats.", "note": "This is one small glass. Its step scatters from glass to glass by 0.6 to 1.2 V, depending on the layer, so only the mean of many is a prediction. A state's shares are as our DFT code divides it among the atoms, and another division would give other shares.", "caution": "Some of these results are doubtful; see the notes after them.", "zero_of_the_shifts": "The blank only adds HfO₂ to HfO₂, which should shift nothing, yet its vacuum step lies 0.26 ± 0.05 V from that of the stack with no layer, for an unknown cause. So the zero of these shifts is unsure by about that much, and those from the blank were mostly more negative than the measured ones. This layer's mean shift is negative from the blank and positive from the stack with no layer, so the calculation doesn't show which way it moves a threshold.", "threshold_shift_of_all_cells_V": {"mean": -0.129, "standard_error": 0.079, "cells": 127, "mean_from_the_stack_with_no_layer": 0.136}, "r2SCAN": {"vacuum_step_hafnia_less_silica_eV": -2.007, "slab_gap_eV": 3.854, "highest_filled_state_shares": {"Si": 0.04, "O": 0.95, "Hf": 0.0, "Ta": 0.0, "Dy": 0.01}, "lowest_empty_state_shares": {"Si": 0.0, "O": 0.36, "Hf": 0.13, "Ta": 0.51, "Dy": 0.0}, "threshold_shift_V": 0.212, "largest_force_left_eV_per_angstrom": 0.091, "dopants": {"Dy": {"effective_coordination_number": 4.88, "oxygen_bond_angstrom": 2.267, "share_of_its_oxygens_on_Si": 0.64, "share_of_its_oxygens_on_Hf": 0.18}, "Ta": {"effective_coordination_number": 5.46, "oxygen_bond_angstrom": 1.96, "share_of_its_oxygens_on_Si": 0.11, "share_of_its_oxygens_on_Hf": 0.71}}, "Si_O_Si_bridges": 44, "oxygens_on_one_Si": 8, "O_O_bonds": 0}, "structure_from_the_learned_potentials": {"cell_angstrom": [10.5, 10.5, 30.0], "elements": "Si O O Si O O Si O O O O O O O O O O O Si Si O Si O O O O Si Si O O Si O O Si Si O Si O Si Si O O O O Si Si O O O O O O O Si Si O O O Si Si Si O O Si O O O Si O O O Si O O O O Hf O O O O Hf O O O O Hf O O O O O O Hf O Hf O O Hf O O O O Hf Hf Hf Hf Hf O Hf Hf Hf Hf O Hf Hf Hf O Hf O O O O Hf O Hf O O O O O O O O O O Hf O O Hf O Hf O O O Ta O O Dy Dy O O O O O O O O Ta Ta O Ta O Ta O O O Ta O O", "tags": "00100110100011011001000010011011101100100111100001101101110010010111010111121121111211222212122221221222112121112122112211122111221212221122211211111111111111111111111111", "positions_angstrom": [[9.808, 4.388, 6.288], [6.827, 3.411, 8.082], [1.933, 7.121, 11.627], [0.954, 9.727, 6.736], [6.502, 7.398, 5.74], [5.071, 6.756, 10.084], [3.054, 4.529, 9.488], [2.878, 5.903, 8.644], [8.027, 7.685, 10.085], [0.759, 0.532, 5.75], [5.803, 4.938, 6.292], [9.678, 7.114, 7.744], [6.258, 5.64, 17.336], [4.2, 1.055, 11.795], [9.866, 4.404, 7.903], [3.109, 8.337, 9.561], [9.551, 1.778, 12.19], [4.779, 7.23, 7.577], [6.358, 0.833, 6.724], [8.745, 0.521, 11.466], [8.28, 4.0, 5.894], [10.03, 7.358, 6.181], [0.396, 3.266, 5.796], [7.738, 0.859, 7.623], [6.205, 4.49, 10.479], [0.888, 8.255, 6.055], [6.811, 3.658, 6.486], [9.92, 8.721, 13.285], [4.344, 8.537, 11.864], [4.859, 0.7, 7.44], [0.066, 4.453, 9.352], [0.69, 9.56, 13.85], [6.1, 2.54, 12.853], [3.263, 0.778, 7.874], [5.832, 3.382, 9.348], [3.614, 4.838, 11.028], [3.914, 7.117, 8.92], [10.159, 9.804, 7.758], [5.774, 1.526, 11.677], [6.037, 6.415, 6.935], [4.265, 3.652, 8.901], [0.565, 4.498, 12.265], [5.962, 1.983, 10.12], [1.608, 3.884, 9.337], [5.118, 5.483, 11.124], [0.844, 1.93, 6.601], [7.196, 6.24, 8.094], [6.655, 10.052, 5.743], [10.175, 5.834, 5.614], [1.607, 2.037, 11.511], [0.054, 5.88, 10.182], [2.39, 1.992, 7.164], [2.132, 9.908, 11.376], [2.735, 0.894, 11.059], [7.415, 8.677, 6.137], [9.166, 9.576, 12.094], [9.888, 3.326, 10.292], [3.073, 0.993, 9.468], [9.21, 0.554, 8.27], [8.287, 7.394, 8.512], [0.201, 2.917, 11.646], [6.299, 2.237, 5.879], [8.869, 8.301, 5.493], [2.88, 8.451, 11.212], [10.222, 1.77, 7.8], [7.125, 5.447, 14.72], [7.045, 0.344, 11.693], [6.016, 6.457, 14.129], [7.6, 8.695, 7.779], [9.035, 0.509, 9.878], [2.43, 9.941, 7.404], [0.56, 6.162, 11.74], [6.819, 3.185, 17.048], [1.077, 2.648, 18.9], [2.868, 0.061, 20.767], [6.272, 8.852, 24.496], [6.05, 4.013, 18.738], [0.936, 5.143, 18.934], [2.773, 8.855, 24.498], [2.262, 10.005, 16.779], [6.207, 5.317, 20.684], [9.672, 9.142, 19.103], [8.901, 8.833, 14.574], [4.518, 6.449, 22.493], [0.233, 1.21, 15.83], [9.81, 3.776, 17.224], [4.516, 2.451, 24.07], [9.77, 6.413, 24.455], [1.02, 9.174, 22.685], [2.77, 3.6, 24.507], [4.717, 6.483, 15.072], [6.268, 1.158, 24.44], [9.775, 5.233, 20.796], [2.77, 10.289, 22.964], [1.012, 1.204, 22.485], [6.272, 10.29, 22.968], [4.516, 1.199, 22.484], [4.643, 10.291, 18.856], [9.771, 10.293, 22.971], [9.772, 8.857, 24.502], [9.742, 7.762, 20.68], [4.521, 9.172, 22.679], [8.02, 1.202, 22.488], [4.522, 7.705, 24.074], [4.279, 6.367, 17.008], [8.051, 1.287, 20.333], [1.018, 2.451, 24.075], [2.824, 9.26, 18.676], [6.265, 3.6, 24.497], [0.963, 6.662, 20.393], [8.013, 6.473, 20.352], [8.035, 4.948, 16.458], [8.023, 7.706, 24.075], [7.942, 0.711, 15.951], [6.268, 5.04, 22.974], [2.769, 5.041, 22.98], [4.495, 6.671, 20.38], [1.03, 7.77, 15.652], [1.021, 7.708, 24.08], [9.768, 1.161, 24.445], [5.986, 0.101, 14.521], [2.723, 7.803, 20.246], [8.153, 4.786, 18.938], [9.77, 5.043, 22.981], [8.023, 6.452, 22.492], [1.091, 1.231, 20.404], [9.741, 0.022, 20.802], [7.939, 7.807, 18.852], [8.021, 3.926, 22.687], [8.024, 9.174, 22.682], [2.733, 5.291, 20.852], [2.77, 6.412, 24.451], [2.815, 2.54, 20.732], [2.766, 1.158, 24.435], [1.019, 3.927, 22.693], [6.273, 6.41, 24.445], [4.553, 1.338, 20.301], [0.542, 7.606, 18.565], [4.516, 3.923, 22.682], [8.018, 2.454, 24.074], [9.768, 3.602, 24.507], [2.705, 3.886, 19.282], [4.915, 7.736, 18.61], [1.016, 6.454, 22.497], [8.937, 1.999, 18.548], [9.25, 2.014, 16.552], [8.549, 3.166, 15.191], [4.271, 5.254, 18.85], [6.477, 8.338, 11.564], [6.549, 2.225, 14.917], [2.494, 5.267, 16.759], [7.877, 10.261, 18.954], [1.038, 10.176, 19.107], [6.442, 2.516, 20.144], [9.671, 6.138, 16.6], [6.579, 7.99, 13.905], [6.236, 7.895, 20.666], [5.69, 6.08, 12.515], [7.168, 9.465, 15.32], [6.32, 9.072, 19.109], [2.777, 7.609, 17.494], [0.712, 9.726, 15.826], [9.86, 9.498, 17.091], [9.888, 3.792, 19.222], [4.344, 2.745, 18.718], [6.482, 8.993, 16.956], [6.253, 0.025, 20.8], [1.005, 6.512, 16.994], [9.762, 2.605, 20.73], [10.136, 7.172, 12.69]]}, "structure_after_r2SCAN": {"cell_angstrom": [10.5, 10.5, 30.0], "elements": "Si O O Si O O Si O O O O O O O O O O O Si Si O Si O O O O Si Si O O Si O O Si Si O Si O Si Si O O O O Si Si O O O O O O O Si Si O O O Si Si Si O O Si O O O Si O O O Si O O O O Hf O O O O Hf O O O O Hf O O O O O O Hf O Hf O O Hf O O O O Hf Hf Hf Hf Hf O Hf Hf Hf Hf O Hf Hf Hf O Hf O O O O Hf O Hf O O O O O O O O O O Hf O O Hf O Hf O O O Ta O O Dy Dy O O O O O O O O Ta Ta O Ta O Ta O O O Ta O O", "tags": "00100110100011011001000010011011101100100111100001101101110010010111010111121121111211222212122221221222112121112122112211122111221212221122211211111111111111111111111111", "positions_angstrom": [[9.808, 4.388, 6.288], [6.827, 3.411, 8.082], [1.944, 7.037, 11.591], [0.954, 9.727, 6.736], [6.502, 7.398, 5.74], [5.072, 6.693, 10.065], [3.038, 4.51, 9.456], [2.878, 5.903, 8.644], [8.037, 7.667, 10.085], [0.759, 0.532, 5.75], [5.803, 4.938, 6.292], [9.678, 7.114, 7.744], [6.437, 5.021, 17.132], [4.23, 0.945, 11.761], [9.866, 4.404, 7.903], [3.134, 8.334, 9.575], [9.586, 1.689, 12.167], [4.779, 7.23, 7.577], [6.358, 0.833, 6.724], [8.778, 0.434, 11.445], [8.28, 4.0, 5.894], [10.03, 7.358, 6.181], [0.396, 3.266, 5.796], [7.738, 0.859, 7.623], [6.21, 4.39, 10.457], [0.888, 8.255, 6.055], [6.811, 3.658, 6.486], [10.001, 8.517, 13.133], [4.337, 8.429, 11.897], [4.859, 0.7, 7.44], [0.086, 4.362, 9.324], [0.886, 9.156, 13.671], [6.132, 2.38, 12.825], [3.263, 0.778, 7.874], [5.819, 3.314, 9.321], [3.587, 4.789, 11.004], [3.914, 7.117, 8.92], [10.159, 9.804, 7.758], [5.796, 1.416, 11.611], [6.037, 6.415, 6.935], [4.265, 3.652, 8.901], [0.613, 4.392, 12.219], [5.949, 1.892, 10.06], [1.627, 3.811, 9.268], [5.108, 5.383, 11.055], [0.844, 1.93, 6.601], [7.196, 6.24, 8.094], [6.655, 10.052, 5.743], [10.175, 5.834, 5.614], [1.637, 1.962, 11.497], [0.1, 5.786, 10.127], [2.39, 1.992, 7.164], [2.146, 9.845, 11.361], [2.753, 0.819, 11.043], [7.415, 8.677, 6.137], [9.234, 9.504, 12.069], [9.919, 3.23, 10.262], [3.087, 0.968, 9.463], [9.21, 0.554, 8.27], [8.287, 7.394, 8.512], [0.228, 2.823, 11.616], [6.299, 2.237, 5.879], [8.869, 8.301, 5.493], [2.882, 8.381, 11.228], [10.222, 1.77, 7.8], [7.337, 5.061, 14.519], [7.082, 0.252, 11.639], [6.225, 6.091, 13.992], [7.6, 8.695, 7.779], [9.054, 0.459, 9.866], [2.43, 9.941, 7.404], [0.604, 6.033, 11.669], [7.005, 2.606, 16.817], [1.288, 1.904, 18.638], [3.134, -0.711, 20.474], [6.5, 8.052, 24.21], [6.25, 3.354, 18.511], [1.199, 4.395, 18.665], [3.002, 8.055, 24.212], [2.539, 9.419, 16.599], [6.411, 4.562, 20.399], [9.889, 8.414, 18.849], [9.074, 8.556, 14.472], [4.747, 5.649, 22.207], [0.449, 0.648, 15.603], [10.037, 3.189, 16.985], [4.745, 1.651, 23.783], [9.998, 5.613, 24.168], [1.249, 8.374, 22.398], [2.999, 2.8, 24.221], [4.931, 6.105, 14.928], [6.496, 0.358, 24.154], [10.01, 4.469, 20.522], [2.999, 9.489, 22.678], [1.241, 0.403, 22.198], [6.501, 9.49, 22.681], [4.745, 0.399, 22.198], [4.91, 9.649, 18.575], [10.0, 9.493, 22.684], [10.0, 8.057, 24.216], [9.957, 7.006, 20.438], [4.75, 8.372, 22.392], [8.249, 0.402, 22.202], [4.75, 6.905, 23.788], [4.444, 5.741, 16.794], [8.298, 0.586, 20.057], [1.246, 1.651, 23.788], [3.115, 8.583, 18.45], [6.494, 2.8, 24.211], [1.183, 5.917, 20.107], [8.233, 5.769, 20.077], [8.224, 4.398, 16.207], [8.252, 6.906, 23.789], [8.08, 0.204, 15.841], [6.497, 4.24, 22.687], [2.997, 4.241, 22.694], [4.694, 5.943, 20.126], [1.246, 7.235, 15.378], [1.249, 6.907, 23.793], [9.997, 0.361, 24.159], [6.113, -0.364, 14.365], [2.92, 7.043, 19.994], [8.381, 4.137, 18.675], [9.999, 4.243, 22.695], [8.252, 5.651, 22.206], [1.308, 0.477, 20.128], [9.959, -0.725, 20.527], [8.156, 7.112, 18.584], [8.25, 3.125, 22.401], [8.253, 8.374, 22.396], [2.966, 4.518, 20.592], [2.999, 5.612, 24.164], [3.031, 1.761, 20.464], [2.995, 0.358, 24.149], [1.248, 3.127, 22.406], [6.502, 5.61, 24.159], [4.801, 0.621, 20.032], [0.653, 6.813, 18.291], [4.744, 3.122, 22.396], [8.247, 1.654, 23.788], [9.996, 2.802, 24.22], [2.917, 3.131, 19.037], [5.045, 7.112, 18.402], [1.245, 5.654, 22.21], [9.138, 1.368, 18.272], [9.462, 1.471, 16.29], [8.696, 2.642, 14.96], [4.438, 4.559, 18.576], [6.462, 8.202, 11.56], [6.663, 1.72, 14.781], [2.694, 4.673, 16.367], [8.122, 9.573, 18.696], [1.281, 9.379, 18.91], [6.667, 1.779, 19.879], [9.885, 5.523, 16.232], [6.805, 7.615, 13.781], [6.472, 7.125, 20.398], [5.749, 5.912, 12.422], [7.306, 9.015, 15.188], [6.558, 8.387, 18.88], [2.916, 6.95, 17.277], [0.977, 9.185, 15.641], [10.14, 8.91, 16.9], [10.122, 3.101, 18.97], [4.578, 2.053, 18.478], [6.651, 8.385, 16.79], [6.483, -0.75, 20.522], [1.213, 5.899, 16.65], [9.995, 1.856, 20.466], [10.093, 6.99, 12.534]]}, "notes_on_the_results": {"known_limit": "Where our DFT code holds a lanthanide's 4f shell in the core, it uses pslibrary's PAW files with an added f projector. That projector was set by agreement with VASP, so a repeat in VASP isn't wholly independent. "}, "run_times": ["melt and quench of 2 cells with the learned potential PET-MAD, 64 runs (170 atoms): 2,599 to 6,915 s each on 4 vCPUs (AMD EPYC, Intel Xeon).", "r²SCAN relaxation in our DFT code, 128 runs (170 atoms): 125 to 1,267 s each on 16 vCPUs (AMD EPYC, Intel Xeon).", "HSE06 single point in our DFT code, 4 runs (170 atoms): 543 to 1,200 s each on 16 vCPUs (AMD EPYC, Intel Xeon)."]}